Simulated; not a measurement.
{"formula": "Ba2LaBiO6", "space_group": "C2/m", "property": "point defect", "of": {"defect": "W on Bi's site"}, "method": {"name": "r²SCAN supercell at one k-point, searched from several starting structures in PBEsol, relaxed in VASP, given its energies by single points in our DFT code, corrected for its size, and set against HSE06's band edges", "program": "VASP 6.6.1 for the supercells' structures, with our DFT code for their energies, our DFT code for the band edges and the permittivity, and pydefect 0.10.1 for the correction", "known_error": "Twenty donors' levels were 0.15 eV from measured ones on average, but the seven deeper than 0.1 eV were 0.4 off and the worst 1.4; formation energies were 0.5 eV off for Schottky and Frenkel pairs, nearly all in halides, and a like calculation of neutral oxygen vacancies was 0.8 eV off. All those tests but the oxygen vacancies' had VASP's energies for the supercells, and not our DFT code's. The cells weren't relaxed again in our DFT code, which would usually change the energies only slightly."}, "notes": ["Charges from +1 to −1 were calculated, in a supercell of 60 atoms whose images lie 10.7 Å apart. There, at one mean-value k-point, away from Γ, VASP relaxed nine defect structures with PBEsol, and then, with r²SCAN, the best at each charge that the defect held. A relaxation stops, often at its first step in the second functional, once it is predicted to gain under 4 meV more in the first or 8 meV in the second, and that gain is counted. One that runs out of steps may have up to 50 meV left. The size correction (after Kumagai and Oba) uses a static permittivity of 19 to 29 by axis.", "Where W has a partly filled d or f shell, its levels are less sure, since r²SCAN misplaces such a shell.", "Only the nearest neighbours are listed, so longer bonds may be left out. In such a compound of Bi, HSE06's gap may be too wide as well as too narrow, and the levels' depths err with it. The edges' error also passes into the formation energies of charged states, and of those with a shallow or localised carrier.", "The remaining notes are on the crystal's structure and ground state.", "The gap in r²SCAN is typically 20 to 30% too narrow, by our tests."], "caution": "Some of these results are doubtful; see the notes after them.", "values": {"host_band_gap_eV": 3.5, "stable_charges": null, "transition_levels": [{"charges": "+1/0", "above_valence_band_eV": null, "below_conduction_band_eV": null}], "formation_energy_with_fermi_level_at_valence_band_top_eV": {"+1": -2.12, "0": null}, "formation_energy_with_fermi_level_in_mid_gap_eV": -0.37, "growth_for_these_energies": {"favours_the_defect": "most", "chemical_potentials_from_elements_at_0_K_eV": {"W": -7.27, "Bi": -1.24}, "in_equilibrium_with": ["solid La₂O₃ from the Materials Project", "solid Ba₂Bi₂O₅ from the Materials Project", "solid Ba₃WO₆ (structure by analogy)", "solid Ba₂WO₅ from the Materials Project"]}}, "structure": {"cell": {"a": 10.715, "b": 6.205, "c": 6.27, "beta": 125.11}, "sites": [["Ba", "4i", 0.2475, 0, 0.739], ["La", "2a", 0, 0, 0], ["Bi", "2d", 0, 0.5, 0.5], ["O", "4i", 0.266, 0, 0.1887], ["O", "8j", 0.043, 0.2613, 0.3099]], "relaxed_in": "r²SCAN", "starting_structure": "a calculated one from the Materials Project"}, "ground_state": {"method": "r²SCAN", "program": "our DFT code", "energy_above_hull_meV_per_atom": 0, "magnetic_order": "none"}, "notes_on_the_results": {"notes": ["Aligned by the mean electrostatic potential, HSE06's valence-band top lies 0.64 eV below r²SCAN's, and its conduction-band bottom 0.26 eV above r²SCAN's, whose gap is 2.59 eV with the supercell's settings. These values leave out spin–orbit coupling, which narrows the ground state's gap by 0.03 eV. Unless it is said below, a deep level stays put while those edges move, so its depth changes by that edge's shift.", "The formation energies and levels are from single points in our DFT code with r²SCAN, at the same k-point, on the structures that VASP relaxed: the perfect cell's and the defect's at charges of +1, 0 and −1. The elements' energies are our DFT code's too, as the chemical potentials are. The structures, the spins, the orbitals that decide which states count and the trapped electron's binding are VASP's. So are r²SCAN's own gap and band edges above.", "The level (+1/0) isn't settled: at a charge of 0, the search for a trapped electron found only one that has at most a quarter of its orbital on any one atom, and whose depth this method can't give. Such a carrier can still be a small polaron that one atom shares with its neighbours. By r²SCAN or r²SCAN+rVV10, with the self-interaction taken out, most that we examined had over two thirds of their orbital on seven atoms.", "At a charge of +1, it has 6 O at 1.95 Å, where Bi had 6 O at 2.11 Å. At a charge of −1, it has 6 O at 1.94 Å, where Bi had 6 O at 2.11 Å.", "These further numbers aren't settled. A state at a charge of 0 isn't counted, since a carrier might trap itself more deeply. If it is counted, then by r²SCAN's own states, at +1, 0 and −1, the metastable (+1/0) lies 0.31 eV below the conduction-band bottom. At a charge of 0 the search for a trapped electron found one that is bound by 0.64 eV, but only 23% of it lies on its leading atom. The distortion that traps the electron costs 0.93 eV, so that its light would peak at 1.93 eV.", "At a charge of −1, but for the move of the conduction-band bottom to HSE06's, electrons are bound hardly more deeply than in the perfect crystal, if at all, and may lie on the host. So that charge isn't counted. Whether a charge more negative than 0 is stable isn't known, since that turns on an energy that this method can't give.", "These numbers aren't settled, and are only for information. The charges that came out stable are +1 and −1. With the Fermi level at the valence-band top, the formation energy came out at 1.37 eV or less at a charge of 0 and 3.86 eV at −1. A bound isn't a run's energy, but that of the next charge with a weakly bound carrier added. Counted from the valence-band top, the runs put the level (+1/−1) at 2.99 eV.", "O₂ is taken as no richer than at 1000 K and 1 bar, and all else is at 0 K. With the Fermi level less than 2.12 eV above the valence-band top its energy is below zero, so it would form until it had pushed the Fermi level back."]}, "run_times": {"this_property": ["Our DFT code, r²SCAN single point, 5 runs: from 8 s (10 atoms, 60 k-points) to 90 s (60 atoms, 1 k-point, spin-polarised) on 4 vCPUs, summing to 3.7 min.", "Our DFT code, HSE06 single point with band energies (10 atoms, 60 k-points, bands at 6 k-points): 86 s on 16 vCPUs (AMD EPYC).", "Our DFT code, r²SCAN single point with band energies (10 atoms, 5×5×5 k-mesh, bands at 4 k-points): 12 s on 4 vCPUs (AMD EPYC).", "Our DFT code, r²SCAN DFPT Γ-point phonons, permittivity and Born charges with their ground state (10 atoms, 96 k-points, further k-points of its own for the field's response): 30 s on 16 vCPUs (AMD EPYC).", "pydefect, finite-size charge corrections, 13 runs: 2 to 3 s each on 4 vCPUs, summing to 28 s.", "Its runs, timed or not, include those on the perfect crystal, and any on an element, but not those behind its hull of competing phases."]}}